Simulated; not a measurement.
{"formula": "Cs2RbYBr6", "space_group": "P2_1/c", "property": "effective masses", "method": {"name": "r²SCAN+rVV10 without spin–orbit coupling or phonons, as the bare bands' conductivity masses, averaged over each edge's carriers at 300 K", "program": "The DFT code and BoltzTraP2 26.3.1"}, "notes": ["A carrier's mass is the harmonic mean over directions.", "The distance to the next band is the least at one k-point, among the states within 0.1 eV of the edge.", "Spin–orbit coupling splits a degenerate valence top, and can make the holes' density-of-states mass lighter.", "Values are capped at 50 mₑ. A heavier mass is only rough, and the interpolation's noise can make it far too light.", "Coordinates of k are in the reciprocal axes of the conventional cell.", "The remaining notes are on the crystal's structure and ground state.", "The gap of a halide in r²SCAN+rVV10 is typically 25 to 35% too narrow, by our tests."], "caution": "Some of these results are doubtful; see the notes after them.", "values": {"electron_mass_mₑ": 3.5, "electron_masses_by_direction_mₑ": {"at 2° from the normal to the ab plane": 2.5, "along b": 3.5, "at 2° from a": 5.6}, "electron_density_of_states_mass_mₑ": 3.6, "effective_density_of_conduction_states_at_300_K_per_cm3": 1.7e+20, "conduction_bottom_at": "Γ", "distance_to_the_next_conduction_band_eV": 0.0, "hole_mass_mₑ": 17, "hole_masses_by_direction_mₑ": {"along b": 9.2, "at 4° from a": 17, "at 4° from the normal to the ab plane": "over 50"}, "hole_density_of_states_mass_mₑ": 15, "effective_density_of_valence_states_at_300_K_per_cm3": 1.5e+21, "valence_top_at": "zone-boundary point k = (0, 0.5, 0)", "distance_to_the_next_valence_band_eV": 0.0}, "structure": {"cell": {"a": 7.902, "b": 8.659, "c": 14.13, "beta": 123.43}, "sites": [["Cs", "4e", 0.2226, 0.0772, 0.7527], ["Rb", "2a", 0, 0, 0], ["Y", "2d", 0.5, 0, 0.5], ["Br", "4e", 0.1654, 0.1679, 0.4611], ["Br", "4e", 0.2909, 0.7209, 0.4562], ["Br", "4e", 0.355, 0.0201, 0.2708]], "relaxed_in": "r²SCAN+rVV10", "starting_structure": "a calculated one from the Alexandria database"}, "ground_state": {"method": "r²SCAN+rVV10", "program": "dft", "energy_above_hull_meV_per_atom": 24, "magnetic_order": "none"}, "notes_on_the_results": {"notes": ["Holes, whose edge lies at the zone-boundary point k = (0, 0.5, 0): 9.21 mₑ along b, 17.0 at 4° from a and 72 at 4° from the normal to the ab plane, with a harmonic mean of 16.5. Their density-of-states mass, with all bands and valleys, is 15.0 mₑ. Two bands meet at the edge, to within 5 meV.", "With spin–orbit coupling the valence top is at Γ, so the holes' masses may differ from these."], "on_the_method": {"known_error": "We have no test on bands as narrow as its electrons' and holes', whose masses depend strongly on the functional, and whose real carriers often hop as small polarons."}}, "run_times": {"this_property": ["r²SCAN+rVV10 single point with band energies, 5 runs (20 atoms, 12 k-points): from 12 s (bands at 25 k-points) to 92 s (bands at 320 k-points) on 16 vCPUs (Intel Xeon), summing to 4.4 min.", "r²SCAN+rVV10 single point with band energies (20 atoms, 12 k-points, bands at 1 k-point): 7 s on 4 vCPUs (AMD EPYC).", "BoltzTraP2, band interpolation and Boltzmann transport (20 atoms, 23 bands, 426 irreducible k-points): 5 s on 4 vCPUs (Intel Xeon).", "Together these used 71 vCPU-minutes."]}}